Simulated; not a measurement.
{"film": "CoSi2", "face": "CoSi₂(110)", "precursor": "Co(Me-amd)2", "co_reactants": ["SiHCl3", "H2"], "abbreviations": {"HMe-amd": "N,N'-dimethylacetamidine, C4H10N2", "Me-amd": "N,N'-dimethylacetamidinate, C4H9N2"}, "about": "A calculated cycle of thermal atomic layer deposition (ALD), in growth on one face of the film itself, so it says nothing of nucleation on another material. Its values are calculated, and use a measurement only where they say so. The precursor and the process may never have been tried, and volatility wasn't calculated. * marks an adsorbed species, (g) a gas and (s) a solid. Formulas show which atoms are joined, and no multiple bonds.", "caveat": "In rev-vdW-DF2's tests of this slab with Cl, CO and an adatom, a finer k-mesh than the energies' moved an energy of adsorption by up to 0.03 eV (1.8%), a wider cell (where the site was the same) by 0.02 eV (1.3%), and more held layers by 0.03 eV (1.8%), where the percentages are of those energies' mean size.", "series": ["Thermal ALD on CoSi₂(110) with SiHCl3 and then H2, in which the metal's precursor changes", "Thermal ALD on CoSi₂(110) from Co(Me-amd)2, in which the co-reactant changes", "Thermal ALD from Co(Me-amd)2 and SiHCl3 and then H2, in which the film or its face changes"], "conditions": "Co(Me-amd)2 at 10 Pa for 2 s, then SiHCl3 at 100 Pa for 10 s, then H2 at 100 Pa for 10 s, each followed by 5 s in vacuum.", "method": {"slab": "The slab was cut from the crystal at rev-vdW-DF2's lattice (a = 5.349 Å), and is 7.6 Å thick, with its lowest 60% of atoms held and Co and Si outermost. In rev-vdW-DF2 its surface energy is 16% above that of the lowest face that was tried, (111), at chemical potentials midway between those of the film's equilibria with its two neighbouring solids.", "dft": "Plane-wave PAW DFT in our DFT code. Each adsorbed fragment and each step was calculated alone on a slab about 11 to 14 Å wide. Learned potentials proposed poses and paths, and rev-vdW-DF2 gave the structures and the adsorbates' harmonic vibrations. r²SCAN+rVV10, optB88-vdW and RPBE are single points on those. optB88-vdW is close kin to rev-vdW-DF2, so their agreement shows little. RPBE has no dispersion, and can leave a molecule unbound on those structures, which acts as a false barrier to its landing, so its kinetics means little for bulky precursors.", "network": "The steps were listed by rule: the loss of each ligand, the scissions of small fragments, chosen transfers of H and of ligands, and the ways to volatile products. A step outside that list may be faster. A metal complex or silane that any of our cycles doses is taken only in the pose in which it lands, even where a step makes it on the face. Some have a form that is lower by 0.2 to about 2 eV, so such a step can be far too slow. A larger ligand breaks down only by the one or two routes that a rough search with the learned potential PET-MAD found easiest, and takes H in one order. That choice matters: for one Ru precursor, adding other cycles' carbon fragments cut the growth 7 to 600 times, and the precursor's own deposition thousands of times.", "rates": "Harmonic transition-state theory, on the adsorbates' own modes less a saddle's lowest, with those under 50 cm⁻¹ raised to that, and ideal gases with their full entropy. There's no tunnelling, and equivalent paths count once. Diffusion and a molecule's landing in its adsorbed state are assumed to have no barrier. An atom joins or leaves a solid, with no barrier, as a bare adatom. On a flat face a lone one usually lies well above the solid, so the last ligand may leave more easily at a real step or island. A metal atom can also do so with one of the face's O, as at a kink, and in a further run with one halogen. Either can give etching, which may or may not be real. Where DFT's layers of a compound film's own elements, or of Al or Zn, gather into islands, atoms also pass straight between those and the solids, which can speed etching as well as growth, though a step's values are a lone adatom's. Other atoms first have to leave theirs.", "simulation": "Our own mean-field rate equations, with 15 sites a nm² and nothing fitted to measurements, ran from the clean face for up to 100 cycles. Residues can go on building up for thousands, so even a growth that isn't marked as still changing may later fall, or stop. By-products never return, one with a metal, Si or B but no C or H leaves no faster than its vapour pressure in that functional allows (where it isn't also a reactant, and the calculated solids and 100 Pa of O2 can make it up; RPBE's is often many powers of ten above the others', and can give false etching), and the face keeps its structure. In a cycle, residues stay on top and block the face, and a solid that their chemical potentials favour is only noted. The precursor was also run by itself, on the steps that all its cycles on this face share, and once more with its metal's carbides, nitrides, oxides and phosphides free to grow and one atomic layer of the film within reach. Any carbon of its own can also become graphite, with no barrier, in a third such run, and in no other. In those three its own O, and its N except on a nitride, are crowded as its other fragments are. No other solid has a surface of its own, so the model can miss the growth of an oxide that ends a real window. The cycles ended sooner only where they repeated exactly, or were very slow to integrate. Any others are marked as still changing if their deposit varied by over 5% plus 0.005 atoms a nm² in the last 30, unless they swing. A swing's mean can depend on the time steps. The metal and each calculated compound of the film's two elements can grow, with no barrier to nucleation or to mixing, though a bare metal atom reaches a compound only through its pure solid, and one atomic layer of the earlier film can react in each cycle, or in the whole of a reactant's run by itself. Many windows rest on that depth. Si or B that nothing takes up stays adsorbed, so its dose limits itself by assumption. Bare foreign adatoms that are under 1e-20 a site name no solid, unless the face also holds islands of them, or bare carbon chains.", "crowding": "A fragment's binding weakens as in DFT's layers of it, or of one with the same two or more atoms other than H, and steeply beyond the densest, which a small cell can make too sharp for a large ligand. Any other, and NH3, is raised by the layer's spreading pressure times its van der Waals footprint, and if it's volatile by at most its binding. Any attraction in DFT's layers is left out, unless single atoms gather into islands. A gas with a calculated vapour pressure counts as volatile above 1e-4 Pa, a sharp switch that can itself start or stop the growth. Only this cycle's own layers lend their curves, so another cycle on this face may crowd the same fragment differently. A molecule that may lie on top of the layer takes almost no room, so one that evaporates slowly can pile up past a layer. A metal complex's saddle is raised as its reactants are, and any other by the mean of its two sides. There are no hydrogen bonds between unlike species, so NH3 and H2O are hindered too much. In 5678 of our rev-vdW-DF2 calculations of a fragment or a saddle in a layer of another, made after this rule was chosen, the mean rise was 0.52 eV, and 0.80 eV by this rule, whose mean error was 0.50 eV (77% of the rises' mean size). 40% of those layers were of O, CO, Cl or F, and 75% on pure metals. A full layer can jam, since a step's products need their whole size in it, which can give a false lack of growth. Growth can be very sensitive to those sizes: making one residue 7% smaller cut one cycle's a hundredfold, and giving fragments that differ only in H their own sizes, in place of one, moved some onsets by over 200 K, in several functionals alike. The model also assumes that H crowds only H, that bare metal atoms crowd only each other, that a co-reactant's own O, N, halogen, Si, B, Al or Zn species crowd only each other (but for O beside a halide or oxide precursor), and that all the rest crowd each other. In DFT's layers those groups do crowd each other. The assumption stands in for a real layer's defects and for reactions on top of it, so the groups' amounts can add up to more than a real face holds. One further run has a single group. Where a layer was calculated in two cells, and its lone fragment binds more strongly in the wider one than in the narrower, that gain is left out, as is any smaller repulsion."}, "checks_against_measurements": ["This model missed our pass mark against published processes (70% of each outcome right, and temperatures within 50 K, better than guessing their median and 75% in order). So did an earlier version, whose cases guided its changes. It ran at its own doses, on flat faces, and is fitted to no case, but wasn't built blind to any. Growth counted, self-limited or not, at any temperature that the paper tried, unless one foreign solid stayed favoured. The figures are rev-vdW-DF2's. Its new cases are too few for a pass. Of 6 processes that grew the metal, it grew it in 3, but all of those are just old cases with one more dose. In 6 that grew an oxide or a nitride, it grew no metal, but nothing else either. For 7 precursors, its temperatures of decomposition were a mean 219 K from the published ones (42% of the absolute temperature; +162 K with its sign), or 120 K (23%; +40 K) if their carbon can become graphite, against 85 K for guessing their median. Many of the published ones are only upper bounds, and one is disputed. On the old cases, which are no test of the changes, it grew the metal in 19 of the 24 that did (RPBE in 4, and rev-vdW-DF2 in 2 if every adsorbate crowds every other), and wrongly in 3 of the 11 that didn't. It was off by 78 K (16%; +58 K) in 18 lowest reported temperatures of growth, against 47 K for guessing, and by 267 K (50%; +255 K) in 8 of decomposition, or 126 K (24%; +37 K) with graphite, against 86 K. Temperatures outside 50 to 650 °C count as those ends, and without graphite 9 of the 15 precursors didn't decompose below 650 °C. Most of the processes that grew the metal burn the ligands of Ru, Rh or Ir, and none confirms the model's growth from a chloride, or of a silicide or an aluminide.", "The model also missed our pass mark on published processes for Co, Cu, Ni, Pt, W and four nitrides, with no silicide or aluminide among them. They were listed beforehand, but the model was then changed after runs on closely related cycles, and a few weren't calculated. In rev-vdW-DF2 it grew the metal in 13 of 15 that did (7 if every adsorbate crowds every other, and 4 in RPBE), though two of those were only a Cu precursor's own decomposition. The count stayed at 13 until more of nitrogen's steps were added, which made it 14, but that came after these results had been seen, so the gain is no test. It grew the metal in just 2 of 12 more that had been set aside as poorer tests. It grew a conducting nitride in 2 of 10 that did, and only from 450 °C. Of 28 that gave an oxide, another nitride or nothing, it wrongly grew the conductor in 11 (4 with that crowding), and nothing in 14. With O₂ or O₃ as the only co-reactant, all 12 processes of Co, Cu, Ni and W really gave oxides, but it gave the metal in 7. It was off by a mean 122 K (23% of the absolute temperature; +89 K with its sign) in 11 lowest reported temperatures of growth, most of all on the nitrides, against 79 K for guessing their median. In 11 temperatures of decomposition, many only bounds and none on Cu or Ni, it was off by 264 K (51%; +264 K), or 135 K (26%; +84 K) with graphite, against 66 K. Those figures count as 650 °C the 2 that didn't grow below that, and the 7 that didn't decompose (1 with graphite).", "Against the tabulated enthalpies of 26 whole reactions of 12 precursors (halides, carbonyls and RuO₄), for each molecule of precursor, the mean absolute error was 1.57 eV (47% of the mean size) in rev-vdW-DF2, 1.59 (47%) in r²SCAN+rVV10, 1.94 (57%) in optB88-vdW and 1.76 (52%) in RPBE. Every one was too far uphill in every method, so the methods' spread doesn't show this error. VASP repeated three of them in all but RPBE, and was a further 0.05 to 0.36 eV uphill (2% to 13% of the error). In rev-vdW-DF2, 93 differences between them of over 0.3 eV (5.1 on average) were 15% off, and 95% had the right sign. So rev-vdW-DF2 missed our pass mark (0.5 eV and 15%). For 3 that burn two precursors' ligands, the mean absolute error was 5.53 eV (8.9% of the mean size) in rev-vdW-DF2, 4.46 (7.1%) in r²SCAN+rVV10, 5.67 (9.1%) in optB88-vdW and 4.88 (7.8%) in RPBE. So rev-vdW-DF2 missed our pass mark (the same).", "Against 15 barriers of small molecules on Ru, Rh, Ir and NiAl, derived from measurements (three are those of functionals that match molecular beams, one of them RPBE), the mean absolute error was 0.41 eV (46% of the mean size) in rev-vdW-DF2, 0.50 (55%) in r²SCAN+rVV10, 0.35 (39%) in optB88-vdW and 0.16 (18%) in RPBE. On average rev-vdW-DF2 put the 7 from the gas 0.56 eV (77%) too low, the 5 splittings on the surface 0.29 eV (31%) too low and the 3 recombinations 0.28 eV (22%) too high. In rev-vdW-DF2, 29 differences between them of over 0.2 eV (0.87 on average) were 58% off, and 86% had the right sign. So rev-vdW-DF2 missed our pass mark (0.2 eV and 25%, with differences under 50% off and 85% right in sign). RPBE met it. Trends between faces are barely tested. No measured case had a halogen, a precursor or a large ligand, or was on Mo or a silicide.", "Against 9 binding energies of H, O and small molecules on Ru, Rh and Ir, derived from measurements, the mean absolute error was 0.33 eV (29% of the mean size) in rev-vdW-DF2, 0.49 (43%) in r²SCAN+rVV10, 0.33 (29%) in optB88-vdW and 0.29 (25%) in RPBE. In rev-vdW-DF2, all of them were too strong. RPBE's error is mostly that of NH₃ and two alkanes, which it binds too weakly or not at all. In rev-vdW-DF2, 7 differences between them of over 0.2 eV (0.61 on average) were 25% off, and 100% had the right sign. So rev-vdW-DF2 missed our pass mark (0.2 eV and 25%, with differences under 50% off and 85% right in sign). Trends between faces are barely tested. No measured case had a halogen, a precursor or a large ligand, or was on Mo or a compound."], "this_network": {"fragments": 84, "steps": {"with a saddle": 123, "with no saddle on their lowest proposed path": 1, "dropped, since a fragment of theirs falls apart by itself": 2}, "layers": 18}, "how_steps_are_given": "Each functional's list is the reaction energy and the barrier (electronic, in eV), and log10 of the rate constant per second at 200, 300 and 400 °C. All are for the bare face, and count from reactants that lie apart, so crowding changes them. A rate is the constant times each reactant's coverage, and a landing's is for one site at its dose's pressure. The bonds and the prefactor are rev-vdW-DF2's, and the prefactor goes with the electronic barrier at 300 °C. The lists of fastest steps rank only scissions, chosen transfers and desorption, and not additions or most other reverse steps, which may be faster.", "cycle": {"simulation": "rev-vdW-DF2's at 275 °C", "outcome": "self-limited growth, off the film's composition", "its last cycle's balance for each Co atom, to two figures, without traces but with side reactions, which an endless supply of gas can make huge": "Co(Me-amd)2(g) → 0.99 Co(s) + 0.98 C2H4(g) + 0.78 C2H2(g) + 4 HCN(g) + 3.3 H2(g) + 0.49 CH4(g)", "route": "One closed route along that cycle's net flows, for one unit of Co. Others run beside it, so its net reaction needn't be the balance. On balance this route takes up no SiHCl3 and H2.", "net": {"reaction": "Co(Me-amd)2(g) → Co(s) + C2H4(g) + C2H2(g) + 4 HCN(g) + 4 H2(g)", "electronic energy, and free energy at 200, 300 and 400 °C with each gas at 1 bar, in eV": {"rev-vdW-DF2": [9.06, 1.76, 0.51, -0.75], "r²SCAN+rVV10": [10.03, 2.73, 1.48, 0.22], "optB88-vdW": [8.77, 1.46, 0.22, -1.04], "RPBE": [7.52, 0.22, -1.03, -2.29]}, "agreement": "The functionals disagree on the sign at 300 °C, where they differ by up to 2.51 eV, or 310% of its mean size.", "by_other_methods": {"about": "Enthalpy at 298 K, partly from measurement. The gases and the solid's free atoms are in each method, in Gaussians, with rev-vdW-DF2's vibrations. The atoms condense by their elements' measured enthalpies of sublimation (CRC Handbook, 2000), and a compound forms from its elements in rev-vdW-DF2. It has no spin–orbit coupling, whose lowering of a heavy atom would put deposition further downhill. No rate or simulation uses it. Against the tabulated enthalpies of 12 reductions of gaseous halides and oxides by H₂, the mean absolute error was 0.46 eV (20% of the mean size) in ωB97M-V, 0.55 (23%) in ωB97M(2) and 0.35 (15%) in CCSD(T). So ωB97M-V missed our pass mark (0.5 eV and 15%). On the 26 reactions by which the slabs' methods were checked, the mean absolute error was 0.72 eV (21% of the mean size) in ωB97M-V, 0.85 (25%) in ωB97M(2) and 0.32 (9.4%) in CCSD(T). On the 3 that burn ligands, the mean absolute error was 1.68 eV (2.7% of the mean size) in ωB97M-V, 1.68 (2.7%) in ωB97M(2) and 0.32 (2.1%) in CCSD(T) (on the 1 that gave a value). No scored case had Rh or Ir. The double hybrid ωB97M(2) can break down on Ni and Co complexes: it gives 4.0 eV for Ni(CO)4 → Ni + 4 CO, over twice CCSD(T)'s 1.9. No scored case had Co.", "enthalpy_at_25_°C_eV": {"ωB97M-V": 7.37, "ωB97M(2)": 7.23}}}, "doses": [{"dose": "Co(Me-amd)2", "sum": "Co(Me-amd)2(g) → Co(s) + C2H2(g) + 2 CHCN* + 2 HCN(g) + 6 H2(g)", "steps": [{"step": "Co(Me-amd)2(g) → Co(Me-amd)2*", "rev-vdW-DF2": [-3.51, 0.0, 3.7, 3.7, 3.7], "r²SCAN+rVV10": [-3.77, 0.0, 3.7, 3.7, 3.7], "optB88-vdW": [-3.5, 0.0, 3.7, 3.7, 3.7], "RPBE": [-0.51, 0.0, -3.4, -4.2, -4.7]}, {"step": "Co(Me-amd)2* → Co(Me-amd)* + Me-amd*", "note": "Its top is the highest of several saddles.", "rev-vdW-DF2": [-2.48, 0.5, 7.1, 8.0, 8.7], "r²SCAN+rVV10": [-2.49, 0.63, 5.7, 6.9, 7.7], "optB88-vdW": [-2.38, 0.57, 6.4, 7.4, 8.2], "RPBE": [-3.14, 0.63, 5.7, 6.8, 7.7], "bonds_at_the_saddle": "Co–N 1.96 Å", "log10_prefactor": 12.4}, {"step": "Co(Me-amd)* → Co(CH3NC(CH3)NCH2)* + H*", "times": "2", "rev-vdW-DF2": [0.05, 0.8, 5.6, 6.9, 7.8], "r²SCAN+rVV10": [-0.08, 0.77, 6.0, 7.2, 8.0], "optB88-vdW": [0.08, 0.88, 4.8, 6.2, 7.2], "RPBE": [0.21, 0.88, 4.9, 6.3, 7.2], "bonds_at_the_saddle": "C–H 1.61 Å", "log10_prefactor": 14.0}, {"step": "Co(CH3NC(CH3)NCH2)* → Co* + CH3NC(CH3)NCH2*", "times": "2", "rev-vdW-DF2": [-0.69, 0.28, 10.5, 11.0, 11.3], "r²SCAN+rVV10": [-0.72, 0.27, 10.6, 11.0, 11.4], "optB88-vdW": [-0.71, 0.34, 9.9, 10.5, 10.9], "RPBE": [-0.81, 0.23, 11.0, 11.4, 11.7], "bonds_at_the_saddle": "Co–C 2.19 Å", "log10_prefactor": 13.4}, {"step": "Co* + Me-amd* → Co(Me-amd)*", "rev-vdW-DF2": [0.48, 0.96, 2.8, 4.5, 5.7], "r²SCAN+rVV10": [0.48, 0.96, 2.8, 4.5, 5.7], "optB88-vdW": [0.5, 0.99, 2.5, 4.3, 5.5], "RPBE": [0.55, 1.14, 0.9, 2.9, 4.4], "bonds_at_the_saddle": "Co–N 2.36 Å", "log10_prefactor": 13.0}, {"step": "CH3NC(CH3)NCH2* → CH3NC(CH3)NCH* + H*", "times": "2", "rev-vdW-DF2": [0.51, 0.9, 5.1, 6.5, 7.5], "r²SCAN+rVV10": [0.47, 0.87, 5.4, 6.8, 7.7], "optB88-vdW": [0.52, 0.99, 4.2, 5.7, 6.9], "RPBE": [0.68, 1.03, 3.7, 5.4, 6.6], "bonds_at_the_saddle": "C–H 1.69 Å", "log10_prefactor": 14.4}, {"step": "CH3NC(CH3)NCH* → CH3CNCH* + CH3N*", "times": "2", "rev-vdW-DF2": [-0.24, 0.86, 4.4, 5.9, 6.9], "r²SCAN+rVV10": [-0.44, 0.81, 4.9, 6.3, 7.3], "optB88-vdW": [-0.2, 0.95, 3.5, 5.1, 6.3], "RPBE": [-0.31, 1.11, 1.7, 3.7, 5.0], "bonds_at_the_saddle": "C–N 2.01 Å", "log10_prefactor": 13.5}, {"step": "CH3CNCH* → CH2CNCH* + H*", "times": "2", "rev-vdW-DF2": [0.28, 0.63, 7.3, 8.2, 8.9], "r²SCAN+rVV10": [0.24, 0.66, 7.0, 8.0, 8.7], "optB88-vdW": [0.33, 0.74, 6.1, 7.3, 8.1], "RPBE": [0.56, 0.92, 4.2, 5.7, 6.7], "bonds_at_the_saddle": "C–H 1.58 Å", "log10_prefactor": 13.8}, {"step": "CH2CNCH* → CH2CN* + CH*", "times": "2", "rev-vdW-DF2": [-0.04, 1.17, 1.3, 3.4, 4.9], "r²SCAN+rVV10": [-0.05, 1.26, 0.4, 2.6, 4.2], "optB88-vdW": [-0.16, 1.05, 2.5, 4.4, 5.8], "RPBE": [-0.16, 1.05, 2.5, 4.4, 5.8], "bonds_at_the_saddle": "C–N 2.25 Å", "log10_prefactor": 13.7}, {"step": "CH2CN* → CHCN* + H*", "times": "2", "rev-vdW-DF2": [0.22, 0.67, 7.5, 8.5, 9.2], "r²SCAN+rVV10": [-0.17, 0.48, 9.5, 10.2, 10.7], "optB88-vdW": [0.36, 0.86, 5.5, 6.8, 7.8], "RPBE": [0.29, 0.81, 6.0, 7.3, 8.2], "bonds_at_the_saddle": "C–H 1.75 Å", "log10_prefactor": 14.4}, {"step": "CH3N* → CH2N* + H*", "times": "2", "rev-vdW-DF2": [0.74, 1.23, 0.5, 2.5, 3.9], "r²SCAN+rVV10": [0.7, 1.28, -0.1, 2.0, 3.5], "optB88-vdW": [0.77, 1.26, 0.1, 2.2, 3.6], "RPBE": [0.79, 1.41, -1.4, 0.9, 2.5], "bonds_at_the_saddle": "C–H 1.68 Å", "log10_prefactor": 13.3}, {"step": "CH2N* → HCN* + H*", "times": "2", "rev-vdW-DF2": [0.41, 1.13, 2.2, 4.1, 5.4], "r²SCAN+rVV10": [0.16, 1.13, 2.2, 4.1, 5.4], "optB88-vdW": [0.5, 1.18, 1.7, 3.6, 5.0], "RPBE": [0.56, 1.18, 1.7, 3.7, 5.0], "bonds_at_the_saddle": "C–H 1.62 Å", "log10_prefactor": 14.1}, {"step": "HCN* → HCN(g)", "times": "2", "rev-vdW-DF2": [1.46, 1.46, 2.2, 4.8, 6.6], "r²SCAN+rVV10": [1.75, 1.75, -0.9, 2.2, 4.4], "optB88-vdW": [1.39, 1.39, 3.0, 5.4, 7.1], "RPBE": [0.78, 0.78, 9.4, 10.7, 11.7], "log10_prefactor": 17.6}, {"step": "Co* → Co(s)", "reaction_energy_eV": {"rev-vdW-DF2": 1.18, "r²SCAN+rVV10": 1.08, "optB88-vdW": 1.07, "RPBE": 1.26}}, {"step": "CH* + H* → CH2*", "rev-vdW-DF2": [-0.41, 0.88, 4.1, 5.7, 6.9], "r²SCAN+rVV10": [-0.22, 1.2, 0.8, 3.0, 4.6], "optB88-vdW": [-0.49, 0.8, 5.0, 6.5, 7.5], "RPBE": [-0.45, 0.85, 4.4, 6.0, 7.1], "bonds_at_the_saddle": "C–H 1.68 Å", "log10_prefactor": 13.5}, {"step": "CH2* + CH* → CH2CH*", "rev-vdW-DF2": [0.04, 1.2, 0.1, 2.3, 3.9], "r²SCAN+rVV10": [0.27, 1.44, -2.5, 0.2, 2.1], "optB88-vdW": [0.04, 1.18, 0.2, 2.5, 4.0], "RPBE": [0.04, 1.23, -0.3, 2.0, 3.6], "bonds_at_the_saddle": "C–C 2.06 Å", "log10_prefactor": 12.9}, {"step": "CH2CH* → C2H2* + H*", "rev-vdW-DF2": [0.11, 0.73, 6.2, 7.4, 8.2], "r²SCAN+rVV10": [-0.11, 0.63, 7.3, 8.2, 8.9], "optB88-vdW": [0.18, 0.81, 5.3, 6.6, 7.5], "RPBE": [0.22, 0.8, 5.4, 6.7, 7.6], "bonds_at_the_saddle": "C–H 1.45 Å", "log10_prefactor": 13.8}, {"step": "C2H2* → C2H2(g)", "rev-vdW-DF2": [2.65, 2.65, -10.1, -5.3, -2.0], "r²SCAN+rVV10": [3.03, 3.03, -14.1, -8.6, -4.8], "optB88-vdW": [2.56, 2.56, -9.1, -4.5, -1.3], "RPBE": [2.01, 2.01, -3.2, 0.3, 2.8], "log10_prefactor": 18.0}, {"step": "2 H* → H2*", "times": "6", "rev-vdW-DF2": [0.13, 0.34, 10.7, 11.4, 11.8], "r²SCAN+rVV10": [0.29, 0.49, 9.2, 10.1, 10.7], "optB88-vdW": [0.09, 0.34, 10.7, 11.4, 11.8], "RPBE": [0.07, 0.31, 11.1, 11.7, 12.1], "bonds_at_the_saddle": "H–H 1.38 Å", "log10_prefactor": 14.4}, {"step": "H2* → H2(g)", "times": "6", "rev-vdW-DF2": [0.39, 0.39, 11.3, 11.8, 12.2], "r²SCAN+rVV10": [0.52, 0.52, 9.9, 10.7, 11.2], "optB88-vdW": [0.36, 0.36, 11.6, 12.1, 12.4], "RPBE": [0.22, 0.22, 13.0, 13.1, 13.1], "log10_prefactor": 15.3}]}, {"dose": "H2", "sum": "2 CHCN* + 2 H2(g) → C2H4(g) + 2 HCN(g)", "steps": [{"step": "CHCN* → CN* + CH*", "times": "2", "rev-vdW-DF2": [0.31, 1.22, 0.4, 2.6, 4.1], "r²SCAN+rVV10": [0.13, 1.36, -1.1, 1.3, 3.1], "optB88-vdW": [0.3, 1.19, 0.7, 2.8, 4.3], "RPBE": [0.24, 1.2, 0.6, 2.7, 4.3], "bonds_at_the_saddle": "C–C 2.38 Å", "log10_prefactor": 13.3}, {"step": "H2(g) → H2*", "times": "2", "rev-vdW-DF2": [-0.39, 0.0, 5.8, 5.7, 5.7], "r²SCAN+rVV10": [-0.52, 0.0, 5.8, 5.7, 5.7], "optB88-vdW": [-0.36, 0.0, 5.8, 5.7, 5.7], "RPBE": [-0.22, 0.0, 5.7, 5.5, 5.3]}, {"step": "H2* → 2 H*", "times": "2", "rev-vdW-DF2": [-0.13, 0.21, 12.0, 12.3, 12.5], "r²SCAN+rVV10": [-0.29, 0.2, 12.2, 12.5, 12.7], "optB88-vdW": [-0.09, 0.25, 11.7, 12.0, 12.3], "RPBE": [-0.07, 0.24, 11.8, 12.1, 12.3], "bonds_at_the_saddle": "H–H 1.38 Å", "log10_prefactor": 14.2}, {"step": "CN* + H* → HCN*", "times": "2", "rev-vdW-DF2": [-0.37, 0.52, 7.4, 8.3, 9.0], "r²SCAN+rVV10": [-0.22, 0.87, 3.7, 5.3, 6.4], "optB88-vdW": [-0.38, 0.52, 7.4, 8.3, 9.0], "RPBE": [-0.41, 0.55, 7.1, 8.1, 8.8], "bonds_at_the_saddle": "C–H 1.75 Å", "log10_prefactor": 12.9}, {"step": "HCN* → HCN(g)", "times": "2", "values": "as above"}, {"step": "CH* + H* → CH2*", "values": "as above"}, {"step": "CH2* + CH* → CH2CH*", "values": "as above"}, {"step": "CH2CH* + H* → C2H4*", "rev-vdW-DF2": [-0.28, 0.79, 4.6, 6.1, 7.1], "r²SCAN+rVV10": [-0.17, 0.72, 5.4, 6.7, 7.6], "optB88-vdW": [-0.41, 0.9, 3.5, 5.1, 6.3], "RPBE": [-0.44, 0.85, 4.0, 5.5, 6.6], "bonds_at_the_saddle": "C–H 1.46 Å", "log10_prefactor": 13.0}, {"step": "C2H4* → C2H4(g)", "rev-vdW-DF2": [1.42, 1.42, 2.6, 5.1, 6.8], "r²SCAN+rVV10": [1.61, 1.61, 0.6, 3.5, 5.4], "optB88-vdW": [1.48, 1.48, 1.9, 4.5, 6.3], "RPBE": [0.85, 0.85, 8.7, 10.1, 11.1], "log10_prefactor": 17.6}]}]}, "competing_reactions": {"fastest_steps_of_each_reactant_and_ligand": {"Co(Me-amd)2*": [{"step": "Co(Me-amd)2* → Co(Me-amd)* + Me-amd*", "values": "as above"}, {"step": "Co(Me-amd)2* → Co(CH3NC(CH3)NCH2)(Me-amd)* + H*", "rev-vdW-DF2": [-0.41, 0.98, 3.7, 5.3, 6.5], "r²SCAN+rVV10": [-0.5, 0.92, 4.4, 5.9, 7.0], "optB88-vdW": [-0.39, 1.15, 1.9, 3.9, 5.3], "RPBE": [-0.8, 1.04, 3.1, 4.8, 6.1], "bonds_at_the_saddle": "C–H 1.47 Å", "log10_prefactor": 14.0}, {"step": "Co(Me-amd)2* + H* → Co(Me-amd)* + HMe-amd*", "note": "Its top is the highest of several saddles.", "rev-vdW-DF2": [-2.24, 1.08, 2.1, 4.1, 5.5], "r²SCAN+rVV10": [-2.14, 1.28, 0.0, 2.3, 4.0], "optB88-vdW": [-2.19, 1.12, 1.7, 3.7, 5.2], "RPBE": [-2.82, 1.01, 2.8, 4.7, 6.0], "bonds_at_the_saddle": "Co–N 1.92 Å, N–H 1.41 Å", "log10_prefactor": 13.6}, {"step": "Co(Me-amd)2* → Co(Me-amd)2(g)", "rev-vdW-DF2": [3.51, 3.51, -11.8, -5.4, -1.0], "r²SCAN+rVV10": [3.77, 3.77, -14.6, -7.7, -2.9], "optB88-vdW": [3.5, 3.5, -11.7, -5.3, -0.9], "RPBE": [0.51, 0.51, 13.0, 13.1, 13.1], "log10_prefactor": 25.5}], "SiHCl3*": [{"step": "SiHCl3* → SiCl3* + H*", "note": "Its lowest proposed path had no saddle. Any further barrier is the height of a pose on that path over the lowest one.", "rev-vdW-DF2": [-0.87, 0.0, 13.0, 13.1, 13.1], "r²SCAN+rVV10": [-1.07, 0.0, 13.0, 13.1, 13.1], "optB88-vdW": [-0.74, 0.0, 13.0, 13.1, 13.1], "RPBE": [-0.56, 0.0, 13.0, 13.1, 13.1], "log10_prefactor": 13.1}, {"step": "SiHCl3* → SiHCl3(g)", "rev-vdW-DF2": [0.43, 0.43, 12.1, 12.7, 13.1], "r²SCAN+rVV10": [0.48, 0.48, 11.6, 12.3, 12.8], "optB88-vdW": [0.53, 0.53, 11.1, 11.9, 12.4], "RPBE": [-0.24, 0.0, 13.0, 13.1, 13.1], "log10_prefactor": 16.5}, {"step": "SiHCl3* → SiHCl2* + Cl*", "rev-vdW-DF2": [-0.89, 0.37, 8.5, 9.1, 9.5], "r²SCAN+rVV10": [-1.13, 0.3, 9.2, 9.7, 10.1], "optB88-vdW": [-0.76, 0.46, 7.5, 8.3, 8.8], "RPBE": [-0.6, 0.67, 5.2, 6.4, 7.2], "bonds_at_the_saddle": "Si–Cl 2.15 Å", "log10_prefactor": 12.3}], "H2*": [{"step": "H2* → 2 H*", "values": "as above"}, {"step": "H2* → H2(g)", "values": "as above"}], "Me-amd*": [{"step": "Me-amd* → CH3CNCH3* + CH3N*", "rev-vdW-DF2": [-0.64, 0.71, 5.5, 6.7, 7.5], "r²SCAN+rVV10": [-0.71, 0.72, 5.4, 6.6, 7.4], "optB88-vdW": [-0.73, 0.75, 5.1, 6.4, 7.3], "RPBE": [-0.65, 1.02, 2.2, 4.0, 5.2], "bonds_at_the_saddle": "C–N 1.80 Å", "log10_prefactor": 12.9}, {"step": "Me-amd* → CH3NC(CH3)NCH2* + H*", "rev-vdW-DF2": [-0.16, 0.96, 3.7, 5.2, 6.3], "r²SCAN+rVV10": [-0.31, 0.91, 4.3, 5.7, 6.7], "optB88-vdW": [-0.14, 1.04, 2.9, 4.6, 5.7], "RPBE": [-0.05, 1.08, 2.5, 4.2, 5.4], "bonds_at_the_saddle": "C–H 1.56 Å", "log10_prefactor": 13.7}]}, "the_precursor_alone": {"about": "One dose and purge of the precursor on the clean face at 400 °C, in rev-vdW-DF2's simulation.", "gases_given_off_less_taken_up_per_nm2": {"H2(g)": 21, "HCN(g)": 10, "C2H2(g)": 4.0, "Co(Me-amd)2(g)": -3.6, "CH3CHNCH3(g)": 0.11}, "left_on_each_nm2": {"Si*": 5.1, "CHCN*": 4.1, "Co*": 4.0, "C2*": 1.1, "N*": 0.065}, "one_of_its_routes": "Co(Me-amd)2(g) → Co* + C2H2(g) + 2 CHCN* + 2 HCN(g) + 6 H2(g)", "steps": [{"step": "Co(Me-amd)2(g) → Co(Me-amd)2*", "values": "as above"}, {"step": "Co(Me-amd)2* → Co(Me-amd)* + Me-amd*", "values": "as above"}, {"step": "Co(Me-amd)* → Co(CH3NC(CH3)NCH2)* + H*", "values": "as above"}, {"step": "Co(CH3NC(CH3)NCH2)* → Co* + CH3NC(CH3)NCH2*", "values": "as above"}, {"step": "CH3NC(CH3)NCH2* → CH3NC(CH3)NCH* + H*", "values": "as above"}, {"step": "Me-amd* → CH3CNCH3* + CH3N*", "values": "as above"}, {"step": "CH3NC(CH3)NCH* → CH3CNCH* + CH3N*", "values": "as above"}, {"step": "CH3CNCH3* → CH3CNCH2* + H*", "rev-vdW-DF2": [0.4, 1.13, 1.8, 3.7, 5.0], "r²SCAN+rVV10": [0.26, 1.1, 2.1, 3.9, 5.2], "optB88-vdW": [0.48, 1.23, 0.7, 2.8, 4.2], "RPBE": [0.57, 1.31, -0.2, 2.0, 3.6], "bonds_at_the_saddle": "C–H 1.58 Å", "log10_prefactor": 13.6}, {"step": "CH3CNCH2* → CH3CNCH* + H*", "rev-vdW-DF2": [0.36, 0.89, 5.0, 6.4, 7.5], "r²SCAN+rVV10": [0.16, 0.89, 5.0, 6.5, 7.5], "optB88-vdW": [0.43, 1.0, 3.9, 5.5, 6.6], "RPBE": [0.4, 1.08, 3.0, 4.8, 6.1], "bonds_at_the_saddle": "C–H 1.71 Å", "log10_prefactor": 14.3}, {"step": "CH3CNCH* → CH2CNCH* + H*", "times": "2", "values": "as above"}, {"step": "CH2CNCH* → CH2CN* + CH*", "times": "2", "values": "as above"}, {"step": "CH2CN* → CHCN* + H*", "times": "2", "values": "as above"}, {"step": "CH3N* → CH2N* + H*", "times": "2", "values": "as above"}, {"step": "CH2N* → HCN* + H*", "times": "2", "values": "as above"}, {"step": "HCN* → HCN(g)", "times": "2", "values": "as above"}, {"step": "2 CH* → C2H2*", "rev-vdW-DF2": [-0.26, 1.56, -3.1, -0.2, 1.8], "r²SCAN+rVV10": [-0.06, 1.95, -7.2, -3.6, -1.1], "optB88-vdW": [-0.27, 1.45, -2.0, 0.7, 2.6], "RPBE": [-0.19, 1.65, -4.1, -1.0, 1.1], "bonds_at_the_saddle": "C–C 2.54 Å", "log10_prefactor": 13.5}, {"step": "C2H2* → C2H2(g)", "values": "as above"}, {"step": "2 H* → H2*", "times": "6", "values": "as above"}, {"step": "H2* → H2(g)", "times": "6", "values": "as above"}]}, "by_thermodynamics": {"about": "Each reactant's most favourable overall reaction by itself or with the film, whatever its rate, among the calculated solids and this network's gases, by rev-vdW-DF2's free energy at 300 °C.", "Co(Me-amd)2": {"reaction": "12 CoSi2(s) + Co(Me-amd)2(g) → Si3N4(s) + 13 CoSi(s) + 8 SiC(s) + 9 H2(g)", "electronic energy, and free energy at 200, 300 and 400 °C with each gas at 1 bar, in eV": {"rev-vdW-DF2": [-10.96, -15.92, -16.57, -17.21], "r²SCAN+rVV10": [-11.09, -16.06, -16.7, -17.34], "optB88-vdW": [-11.5, -16.46, -17.11, -17.75], "RPBE": [-7.06, -12.03, -12.67, -13.31]}, "agreement": "The functionals agree on the sign at 300 °C, where they differ by up to 4.44 eV, or 28% of its mean size."}, "SiHCl3": {"reaction": "SiHCl3(g) → 1/4 Si(s) + 3/4 SiCl4(g) + 1/2 H2(g)", "electronic energy, and free energy at 200, 300 and 400 °C with each gas at 1 bar, in eV": {"rev-vdW-DF2": [-0.01, -0.08, -0.09, -0.1], "r²SCAN+rVV10": [0.0, -0.07, -0.08, -0.09], "optB88-vdW": [0.0, -0.06, -0.07, -0.09], "RPBE": [0.08, 0.01, 0.0, -0.01]}, "agreement": "The functionals disagree on the sign at 300 °C, where they differ by up to 0.09 eV."}, "H2": "none"}, "decomposition_in_the_gas": {"method": "Single points in Gaussian bases in our DFT code, on PBE0-D3(BJ) structures, for the single steps that a search with the learned potential OrbMol-v2 found likeliest. Saddles have transition-state theory's rates, and bonds that break without one a ceiling, from rejoining at every collision. The rates are for 10 Pa of the vapour in 100 Pa of N2, and are forward ones alone, so less is lost where the products rejoin. Surfaces, chains and routes of several steps aren't counted, and can be far faster. Against 5 measured rates of silanes' and aluminium alkyls' eliminations at high pressure, the rates were off by a mean factor of 18.1 in ωB97M-V, 19.8 in PBE0-D3(BJ) and 86.0 in r²SCAN-D4. As free-energy barriers, in ωB97M-V, 8 differences between them of over 0.2 eV (0.68 on average) were 29% off, and 100% had the right sign. So ωB97M-V missed our pass mark (tenfold, with differences under 50% off and 85% right in sign). No transition metal's rate was checked, nor the slowing at low pressure. These rates aren't in the simulation.", "Co(Me-amd)2": {"fastest_at_400_°C": "Co(Me-amd)2 → CoH(Me-amd) + CH3NC(CH3)NCH2", "log10 of a ceiling on the calculated channels' forward rate per second at 200, 300 and 400 °C": {"ωB97M-V": [-8.4, -3.3, 0.2], "PBE0-D3(BJ)": [-9.8, -4.4, -0.7], "r²SCAN-D4": [-8.3, -3.6, -0.1], "ωB97M(2)": [-9.2, -4.0, -0.3]}}, "SiHCl3": {"fastest_at_400_°C": "SiHCl3 → SiCl2 + HCl", "log10 of the calculated channels' forward rate per second at 200, 300 and 400 °C": {"ωB97M-V": [-18.0, -12.5, -8.6], "PBE0-D3(BJ)": [-16.2, -11.0, -7.4], "r²SCAN-D4": [-15.6, -10.5, -7.0], "ωB97M(2)": [-18.8, -13.1, -9.2], "CCSD(T)": [-18.4, -12.8, -8.9]}}, "H2": {"fastest_at_400_°C": "H2 → 2 H", "log10 of a ceiling on the calculated channels' forward rate per second at 200, 300 and 400 °C": {"ωB97M-V": [-39.8, -31.6, -25.8], "PBE0-D3(BJ)": [-38.0, -30.1, -24.5], "r²SCAN-D4": [-39.4, -31.3, -25.6], "ωB97M(2)": [-39.8, -31.6, -25.8], "CCSD(T)": [-40.2, -31.9, -26.1]}}}}, "simulated_growth": {"about": "Simulated every 25 °C. Growth is the metal's atoms a nm² in the last cycle, and counts from 0.15. It's unlimited, as in chemical vapour deposition, if it's over 30 or if a dose of the precursor by itself still deposits over a quarter as much after 200 to 1,900 s of it, on the shared steps, which lack any traps or routes that this cycle's add. That deposit may then still be changing, by tenfold or more. What one reactant deposits otherwise is named at about that share, and etching is a net loss of the metal. Such rates assume an endless supply of gas. Self-limited growth needn't be saturated, since the cycle may clear the residues that stop a reactant by itself. A window is where growth is self-limited, the metal's share of the deposit is within 9 at.% of the film's, the precursor doesn't go on depositing with its residues, and no foreign solid is named. One is named only if it's favoured at the end of every dose (in unlimited growth, of the precursor's), among the elements and the incomplete set of compounds, nearly all binary, that were calculated. The face also has to hold over one atom a nm² of each of its foreign elements, even if only in whole ligands, so a solid may be favoured within a window too. Of several, the one that gains most for each of its atoms is named, though another may be more stable. Wherever growth passed those tests as self-limited, up to five cycles were also run with the precursor's dose 100 times as long, and likewise with that of any co-reactant with Al or Zn. The precursor's part of a deposit is its metal, and that co-reactant's is all the rest. Unless that part was then under 4.5 atoms a nm², or under 7.5 times the usual growth, whole runs followed with the dose 10 and 100 times as long, and one that swings gives its mean. A rise from one length to the next is steep if each usual dose's length adds over 0.15 atoms a nm², and over a quarter of the usual growth. Growth doesn't count as self-limited where that part passes 45 atoms a nm² (80 for the precursor on a metal, with a co-reactant of Si or B, or with one of Al or Zn where the precursor alone deposits under 0.15) with or after a steep rise, even if it then levels off. Where the hundredfold dose gave under 45, but over 13.5 and over 22.5 times the usual growth, a dose 1,000 times as long was run too, which counts only if its own rise is steep. All those runs start from the clean face, which a longer dose can poison sooner, so a rise can be missed. The amounts are given up to 400 °C, and not for the further runs. All four functionals put every checked deposition from a halide, a carbonyl or RuO4 too far uphill, by about half of its enthalpy's mean size, so a lack of growth, or etching, may be false even where they agree.", "doubt": "The precursor's carbon has no sink in the model's main runs, so any that stays shuts the face, and limits the growth by assumption. A lack of deposition by the precursor alone, or a window's upper end, is therefore no sign that it's stable. In the other limit, if its carbon can also become graphite with no barrier, which may be too easy, the precursor alone first goes on depositing at 350 °C in rev-vdW-DF2. Only bare C atoms and chains become graphite, so any other fragments can jam the face, and delay that by over 100 K. Each functional takes free Co(Me-amd)2 at its own lowest spin, with 1 unpaired electron in rev-vdW-DF2, but 3 in r²SCAN+rVV10. On the face they all began from rev-vdW-DF2's spin, so one that favours another may bind it too weakly, by up to several tenths of an eV. Up to 400 °C the film is etched as CoCl2 in only some functionals (400 °C in RPBE), so that may be their error.", "rev-vdW-DF2": {"outcomes": {"50 °C": "no growth of CoSi2, with solid C favoured", "75 to 100 °C": "no growth of CoSi2, with solid Si3N4 favoured", "125 to 200 °C": "self-limited growth, off the film's composition, with solid Si3N4 favoured", "225 °C": "self-limited growth, off the film's composition, with solid C favoured", "250 °C": "self-limited growth, off the film's composition, with solid Si3N4 favoured", "275 to 575 °C": "self-limited growth, off the film's composition", "600 °C": "etching", "625 to 650 °C": "etching; a dose converts or removes nearly all of the main solid within reach, so the amounts may depend on that assumed depth"}, "°C": [100, 150, 200, 250, 300, 350, 400], "Co in a cycle": [0.035, 0.15, 0.52, 1.8, 2.7, 2.8, 3.0], "Si in a cycle": [0.035, 0.15, 0.52, 1.8, 0.012, 0.016, 0.034], "Co from the precursor alone, with no sink for its carbon": [0, 0, 0, 0, 0, 0.021, 0], "Co from the precursor alone, if its residues can form solids, and its carbon graphite, with no barrier": [0, 0, 0, 0, 0, 2.0, 3.4], "still_changing_in_the_last_cycle": "100 °C", "where_the_film_loses_almost_only_Si,_which_can't_last": "75 °C", "C left in broken ligands by its first dose": [22, 21, 23, 23, 23, 22, 10], "at_100_°C_where_the_cycles_give_no_growth": {"left_on_each_nm2": {"CH3N*": 7.2, "SiCl*": 6.6, "Co*": 4.9, "Cl*": 0.92}, "most_limiting_step": "None was confirmed. Making CH2N* → HCN* + H* ten times faster both ways raises the growth a few cycles later from 0.035 to 0.12, the most of 18 tried that pile up no residue, but that gain fades. Over the last 20 of 200 more cycles the mean growth is 0.0056 with that haste, and 0.036 without. No other step was followed so long."}}, "r²SCAN+rVV10": {"outcomes": {"50 °C": "no growth of CoSi2, with solid C favoured", "75 to 225 °C": "no growth of CoSi2, with solid Si3N4 favoured", "250 to 375 °C": "self-limited growth, off the film's composition, with solid Si3N4 favoured", "400 °C": "self-limited growth, off the film's composition", "425 °C": "etching", "450 to 650 °C": "etching; a dose converts or removes nearly all of the main solid within reach, so the amounts may depend on that assumed depth"}, "°C": [100, 150, 200, 250, 300, 350, 400], "Co in a cycle": [0, 0.0054, 0.062, 0.26, 1.4, 1.9, 0.58], "Si in a cycle": [-0.007, 0.0055, 0.063, 0.26, 1.4, 1.9, 0.57], "Co from the precursor alone, with no sink for its carbon": [0, 0.0098, 0, 0, 0, 0, 0], "Co from the precursor alone, if its residues can form solids, and its carbon graphite, with no barrier": [0, 0.0098, 0, 0, 0, 0, 0.0099], "still_changing_in_the_last_cycle": "175 °C", "where_the_film_loses_almost_only_Si,_which_can't_last": "100 °C", "C left in broken ligands by its first dose": [26, 24, 21, 24, 22, 20, 17], "at_225_°C_where_the_cycles_give_no_growth": {"left_on_each_nm2": {"SiCl*": 7.0, "Co*": 4.5, "CHCN*": 3.4, "NH*": 2.9}, "most_limiting_step": "H* + N* → NH*, in the dose and purge of H2. Its barrier on the bare face is 0.95 eV. Made ten times faster both ways, it raises the growth a few cycles later from 0.093 to 0.21, the most of 25 tried that pile up no residue. Over the last 20 of 200 more cycles the mean growth is 0.23 with that haste, and 0.089 without."}}, "optB88-vdW": {"outcomes": {"50 °C": "no growth of CoSi2, with solid C favoured", "75 to 125 °C": "no growth of CoSi2, with solid Si3N4 favoured", "150 to 200 °C": "self-limited growth, off the film's composition, with solid Si3N4 favoured", "225 °C": "self-limited growth, off the film's composition, with solid C favoured", "250 °C": "self-limited growth, off the film's composition, with solid Si3N4 favoured", "275 to 500 °C": "self-limited growth, off the film's composition", "525 °C": "etching", "550 to 650 °C": "etching; a dose converts or removes nearly all of the main solid within reach, so the amounts may depend on that assumed depth"}, "°C": [100, 150, 200, 250, 300, 350, 400], "Co in a cycle": [0.0072, 0.23, 0.65, 2.8, 2.7, 2.8, 4.1], "Si in a cycle": [0, 0.23, 0.66, 2.8, 0.022, 0.023, 0.0084], "Co from the precursor alone, with no sink for its carbon": [0.0058, 0.022, 0, 0, 0, 0.015, 0], "Co from the precursor alone, if its residues can form solids, and its carbon graphite, with no barrier": [0.0058, 0.022, 0, 0, 0.0051, 3.0, 5.6], "C left in broken ligands by its first dose": [23, 22, 20, 22, 23, 18, 6.2], "at_125_°C_where_the_cycles_give_no_growth": {"left_on_each_nm2": {"CH3N*": 6.4, "SiCl*": 5.5, "Co*": 4.9, "Cl*": 0.93}, "most_limiting_step": "CH2N* → HCN* + H*, in the dose and purge of SiHCl3. Its barrier on the bare face is 1.18 eV. Made ten times faster both ways, it raises the growth a few cycles later from 0.11 to 0.26, the most of 30 tried that pile up no residue. Over the last 20 of 200 more cycles the mean growth is 0.26 with that haste, and 0.1 without."}}, "RPBE": {"outcomes": {"50 to 375 °C": "no growth of CoSi2", "400 to 450 °C": "etching", "475 to 650 °C": "etching; a dose converts or removes nearly all of the main solid within reach, so the amounts may depend on that assumed depth"}, "°C": [100, 150, 200, 250, 300, 350, 400], "Co in a cycle": [0, -0.0073, -0.007, 0, -0.0068, -0.044, -0.2], "Si in a cycle": [0, -0.017, -0.014, 0, -0.014, -0.088, -0.39], "Co from the precursor alone, with no sink for its carbon": [0, 0, 0, 0, 0, 0, "etches all within reach"], "Co from the precursor alone, if its residues can form solids, and its carbon graphite, with no barrier": [0, 0, 0, 0, 0, 0, 0], "still_changing_in_the_last_cycle": "75 and 200 to 225 °C", "where_the_film_loses_almost_only_Si,_which_can't_last": "175 °C", "C left in broken ligands by its first dose": [0, 0, 0, 0, 0, 0, 0], "at_375_°C_where_the_cycles_give_no_growth": {"left_on_each_nm2": {"Co*": 5.0, "CoCl*": 4.7}}}, "rev-vdW-DF2, if every adsorbate crowds every other": {"50 °C": "no growth of CoSi2, with solid Si3N4 favoured", "75 to 150 °C": "no growth of CoSi2, with solid C favoured", "175 °C": "no growth of CoSi2, with solid Si3N4 favoured", "200 to 225 °C": "self-limited growth, off the film's composition, with solid Si3N4 favoured", "250 to 275 °C": "self-limited growth, off the film's composition", "300 to 650 °C": "no growth of CoSi2"}, "rev-vdW-DF2, if a metal atom can join or leave the film with one halogen, as at a kink": {"50 °C": "no growth of CoSi2, with solid C favoured", "75 to 100 °C": "no growth of CoSi2, with solid Si3N4 favoured", "125 to 200 °C": "self-limited growth, off the film's composition, with solid Si3N4 favoured", "225 °C": "self-limited growth, off the film's composition, with solid C favoured", "250 °C": "self-limited growth, off the film's composition, with solid Si3N4 favoured", "275 to 575 °C": "self-limited growth, off the film's composition", "600 °C": "etching", "625 to 650 °C": "etching; a dose converts or removes nearly all of the main solid within reach, so the amounts may depend on that assumed depth"}}, "one_simulated_cycle": {"about": "Cycle 100 of rev-vdW-DF2's simulation at 275 °C, on each nm². Only the largest amounts are given.", "doses": [{"dose": "Co(Me-amd)2", "gases_given_off_less_taken_up": {"H2(g)": 15, "HCN(g)": 5.8, "Co(Me-amd)2(g)": -2.5, "C2H2(g)": 1.9}, "left_after_its_purge": {"Co*": 5.0, "CoCl*": 5.0, "CHCN*": 5.0, "N*": 0.57, "C2H2*": 0.14}, "change_in_solids": {"Co(s)": 2.5}}, {"dose": "SiHCl3", "gases_given_off_less_taken_up": {"HCN(g)": 0.25, "SiHCl3(g)": -0.031, "SiCl2(g)": 0.02, "H2(g)": 0.0078}, "left_after_its_purge": {"Co*": 5.0, "CoCl*": 5.0, "CHCN*": 4.8, "N*": 0.48, "C2*": 0.11, "C2H2*": 0.11}, "change_in_solids": {}}, {"dose": "H2", "gases_given_off_less_taken_up": {"H2(g)": -7.2, "HCN(g)": 3.9, "C2H4(g)": 2.5, "CH4(g)": 1.2, "HCl(g)": 0.05}, "left_after_its_purge": {"Co*": 5.0, "CoCl*": 5.0, "NH*": 0.73, "N*": 0.64}, "change_in_solids": {}}]}, "simulated_window_up_to_400_°C": {"rev-vdW-DF2": "none", "r²SCAN+rVV10": "none", "optB88-vdW": "none", "RPBE": "none", "agreement": "No functional has one.", "rev-vdW-DF2, if every adsorbate crowds every other": "none", "rev-vdW-DF2, if a metal atom can join or leave the film with one halogen, as at a kink": "none", "self-limited growth, without the window's other conditions": {"rev-vdW-DF2": "125 to 400 °C", "r²SCAN+rVV10": "250 to 400 °C", "optB88-vdW": "150 to 400 °C", "RPBE": "none"}}}